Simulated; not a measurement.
{"material": "amorphous Zr₀.₈Ba₀.₂O₁.₁N₀.₄₇ on GaN", "family": "amorphous insulators on GaN and silicon carbide", "design": {"channel": "GaN", "host": "Zr", "guest": "Ba", "share": 0.2, "nitrogen": 0.3}, "what": "one periodic stack of amorphous Zr₀.₈Ba₀.₂O₁.₁N₀.₄₇ and GaN(0001), with two interfaces", "formula": "Ba8Ga120Zr33H18N142O50", "method": "Quenched from the melt with the learned potential PET-MAD, and partly relaxed in r²SCAN with the channel's inner planes held. The barriers use this stack's line-up, HSE06 edges for the channel, and dielectric-dependent PBE0 edges for the vibrating glass. The channel is two mirrored halves, whose backs are capped with hydrogen and face each other across a gap.", "check_against_measurements": {"summary": "Barriers for holes were compared with 18 photoemission values from three groups, mostly of simple oxides on GaN. A change of insulator within one group's values was 0.63 eV off, against 1.03 eV for predicting no change, but among the metal oxides alone it was hardly better than predicting no change. Barriers for electrons failed the same check (1.6 eV off, no better than no change), and oxynitrides, the interface's own dipole and the other properties are unchecked.", "properties": {"barrier for holes": {"bar": "missed, with an error in a change of 0.63 eV, where 0.5 was allowed and predicting no change gives 1.03", "least_change_taken_as_resolved": "0.65 eV"}}, "failed": {"barrier for electrons": "an error in a change of 1.63 eV, against a bar of 0.50 and 1.60 for predicting no change"}}, "known_limit": "Against 12 measured cases on GaN and SiC, ten of this method's conduction edges were within about 0.8 eV, as often high as low. MgO's was about 3 eV too low, and that of an oxide of Al and Ti 1.5 eV too high. So a change in the barrier for electrons between insulators was no better than predicting none.", "caveats": ["By our own rule, a cell is partly crystallised if its cations' strongest Bragg peak is over half a perfect crystal's. Glassy ones have 0.15 to 0.4 of it, and some lie between.", "The hybrid's gaps of these glasses can miss those of real films by about 2 eV either way. Silica's is 9.9 eV against a measured 8.9 (Afanas'ev and Stesmans, 2000), and MgO's barriers on GaN are 2.3 eV for holes and 0.1 for electrons, against a measured 1.2 and 2.8 (Supardan and colleagues, 2019)."], "against_photoemission": "This very pair wasn't compared. In the check's ZrO₂ on GaN, the insulator's conduction edge over the channel's valence edge is 0.32 eV below one group's measured value, and the barrier for holes is 0.75 eV above one group's measured value. Nitrogen moves the valence edge, and this design may miss by another amount.", "quench_ps": 13.8, "partly_crystallised": false, "strongest_bragg_peak_of_the_cations": 0.316, "barriers_ev": {"electrons": 1.34, "holes": -0.391}, "r2scan_gap_at_one_k_point_ev": 1.205, "largest_force_left_ev_angstrom": 0.034, "structure_from_learned_potential": {"lattice_angstrom": [[9.567, 5.524, 0.0], [-9.567, 5.524, 0.0], [0.0, 0.0, 47.446]], "sites_fractional": [["Ga", 0.0008, 0.4966, 0.583], ["Ga", 0.1622, 0.8248, 0.5896], ["Ga", 0.9984, 0.9996, 0.5931], ["Ga", 0.1676, 0.3307, 0.5938], ["Ga", 0.33, 0.6602, 0.593], ["Ga", 0.3281, 0.159, 0.5943], ["Ga", 0.4967, 0.4937, 0.5923], ["Ga", 0.6622, 0.8352, 0.5923], ["Ga", 0.5031, 0.0024, 0.5915], ["Ga", 0.6674, 0.3298, 0.5945], ["Ga", 0.8335, 0.6675, 0.5827], ["Ga", 0.8309, 0.1632, 0.5911], ["N", 0.1671, 0.6624, 0.5764], ["N", 0.331, 0.9943, 0.5785], ["N", 0.165, 0.1636, 0.5787], ["N", 0.3324, 0.496, 0.5781], ["N", 0.4945, 0.8302, 0.578], ["N", 0.4995, 0.3279, 0.5792], ["N", 0.6639, 0.6648, 0.5788], ["N", 0.832, 0.9969, 0.5782], ["N", 0.6684, 0.1684, 0.5774], ["N", 0.8326, 0.4983, 0.5778], ["N", 0.9992, 0.8356, 0.5768], ["N", 0.0001, 0.3295, 0.5776], ["Ga", 0.1695, 0.6682, 0.5352], ["Ga", 0.3344, 0.0009, 0.5371], ["Ga", 0.1673, 0.1666, 0.5375], ["Ga", 0.3327, 0.4993, 0.5372], ["Ga", 0.4989, 0.8332, 0.537], ["Ga", 0.4993, 0.3318, 0.5378], ["Ga", 0.6631, 0.6664, 0.5361], ["Ga", 0.8334, 0.9993, 0.537], ["Ga", 0.6667, 0.1667, 0.5367], ["Ga", 0.831, 0.4973, 0.5349], ["Ga", 0.0021, 0.8367, 0.5354], ["Ga", 0.0006, 0.3301, 0.5358], ["N", 0.0, 0.5, 0.5231], ["N", 0.1667, 0.8333, 0.5231], ["N", 0.0, 0.0, 0.5231], ["N", 0.1667, 0.3333, 0.5231], ["N", 0.3333, 0.6667, 0.5231], ["N", 0.3333, 0.1667, 0.5231], ["N", 0.5, 0.5, 0.5231], ["N", 0.6667, 0.8333, 0.5231], ["N", 0.5, 0.0, 0.5231], ["N", 0.6667, 0.3333, 0.5231], ["N", 0.8333, 0.6667, 0.5231], ["N", 0.8333, 0.1667, 0.5231], ["Ga", 0.0, 0.5, 0.4819], ["Ga", 0.1667, 0.8333, 0.4819], ["Ga", 0.0, 0.0, 0.4819], ["Ga", 0.1667, 0.3333, 0.4819], ["Ga", 0.3333, 0.6667, 0.4819], ["Ga", 0.3333, 0.1667, 0.4819], ["Ga", 0.5, 0.5, 0.4819], ["Ga", 0.6667, 0.8333, 0.4819], ["Ga", 0.5, 0.0, 0.4819], ["Ga", 0.6667, 0.3333, 0.4819], ["Ga", 0.8333, 0.6667, 0.4819], ["Ga", 0.8333, 0.1667, 0.4819], ["N", 0.1667, 0.6667, 0.4684], ["N", 0.3333, 1.0, 0.4684], ["N", 0.1667, 0.1667, 0.4684], ["N", 0.3333, 0.5, 0.4684], ["N", 0.5, 0.8333, 0.4684], ["N", 0.5, 0.3333, 0.4684], ["N", 0.6667, 0.6667, 0.4684], ["N", 0.8333, 1.0, 0.4684], ["N", 0.6667, 0.1667, 0.4684], ["N", 0.8333, 0.5, 0.4684], ["N", 0.0, 0.8333, 0.4684], ["N", 1.0, 0.3333, 0.4684], ["Ga", 0.1667, 0.6667, 0.4271], ["Ga", 0.3333, 1.0, 0.4271], ["Ga", 0.1667, 0.1667, 0.4271], ["Ga", 0.3333, 0.5, 0.4271], ["Ga", 0.5, 0.8333, 0.4271], ["Ga", 0.5, 0.3333, 0.4271], ["Ga", 0.6667, 0.6667, 0.4271], ["Ga", 0.8333, 1.0, 0.4271], ["Ga", 0.6667, 0.1667, 0.4271], ["Ga", 0.8333, 0.5, 0.4271], ["Ga", 0.0, 0.8333, 0.4271], ["Ga", 1.0, 0.3333, 0.4271], ["N", 0.0, 0.5, 0.4136], ["N", 0.1667, 0.8333, 0.4136], ["N", 0.0, 0.0, 0.4136], ["N", 0.1667, 0.3333, 0.4136], ["N", 0.3333, 0.6667, 0.4136], ["N", 0.3333, 0.1667, 0.4136], ["N", 0.5, 0.5, 0.4136], ["N", 0.6667, 0.8333, 0.4136], ["N", 0.5, 0.0, 0.4136], ["N", 0.6667, 0.3333, 0.4136], ["N", 0.8333, 0.6667, 0.4136], ["N", 0.8333, 0.1667, 0.4136], ["Ga", 0.0, 0.5, 0.3724], ["Ga", 0.1667, 0.8333, 0.3724], ["Ga", 0.0, 0.0, 0.3724], ["Ga", 0.1667, 0.3333, 0.3724], ["Ga", 0.3333, 0.6667, 0.3724], ["Ga", 0.3333, 0.1667, 0.3724], ["Ga", 0.5, 0.5, 0.3724], ["Ga", 0.6667, 0.8333, 0.3724], ["Ga", 0.5, 0.0, 0.3724], ["Ga", 0.6667, 0.3333, 0.3724], ["Ga", 0.8333, 0.6667, 0.3724], ["Ga", 0.8333, 0.1667, 0.3724], ["N", 0.1667, 0.6667, 0.3589], ["N", 0.3333, 1.0, 0.3589], ["N", 0.1667, 0.1667, 0.3589], ["N", 0.3333, 0.5, 0.3589], ["N", 0.5, 0.8333, 0.3589], ["N", 0.5, 0.3333, 0.3589], ["N", 0.6667, 0.6667, 0.3589], ["N", 0.8333, 1.0, 0.3589], ["N", 0.6667, 0.1667, 0.3589], ["N", 0.8333, 0.5, 0.3589], ["N", 0.0, 0.8333, 0.3589], ["N", 1.0, 0.3333, 0.3589], ["H", 0.3333, 1.0, 0.3374], ["H", 0.1667, 0.1667, 0.3374], ["H", 0.3333, 0.5, 0.3374], ["H", 0.5, 0.8333, 0.3374], ["H", 0.6667, 0.6667, 0.3374], ["H", 0.6667, 0.1667, 0.3374], ["H", 0.8333, 0.5, 0.3374], ["H", 0.0, 0.8333, 0.3374], ["H", 1.0, 0.3333, 0.3374], ["Ga", 0.998, 0.4974, 0.9998], ["Ga", 0.1659, 0.8329, 0.003], ["Ga", 0.9972, 0.9978, 0.999], ["Ga", 0.1647, 0.3315, 0.0019], ["Ga", 0.3306, 0.6663, 0.0018], ["Ga", 0.3373, 0.1727, 0.9997], ["Ga", 0.4995, 0.5033, 0.0003], ["Ga", 0.6677, 0.8358, 0.9977], ["Ga", 0.5047, 0.9984, 0.0021], ["Ga", 0.6674, 0.3347, 0.0079], ["Ga", 0.8329, 0.6685, 0.9995], ["Ga", 0.8376, 0.1678, 0.9971], ["N", 0.1628, 0.6646, 0.0144], ["N", 0.3368, 0.0032, 0.0131], ["N", 0.1664, 0.1632, 0.0133], ["N", 0.3315, 0.4982, 0.0143], ["N", 0.5019, 0.8325, 0.0143], ["N", 0.5013, 0.3376, 0.0144], ["N", 0.667, 0.6685, 0.0127], ["N", 0.8325, 0.0011, 0.0129], ["N", 0.6712, 0.1684, 0.0134], ["N", 0.8328, 0.5032, 0.0143], ["N", 0.9986, 0.8336, 0.0137], ["N", 0.9986, 0.3323, 0.0136], ["Ga", 0.1663, 0.6659, 0.0553], ["Ga", 0.334, 0.0008, 0.0549], ["Ga", 0.1659, 0.1653, 0.0546], ["Ga", 0.333, 0.4996, 0.0552], ["Ga", 0.501, 0.8326, 0.055], ["Ga", 0.4985, 0.3341, 0.0559], ["Ga", 0.6669, 0.6676, 0.0542], ["Ga", 0.8331, 0.9999, 0.054], ["Ga", 0.6682, 0.1654, 0.0555], ["Ga", 0.8355, 0.5028, 0.0557], ["Ga", 0.9993, 0.8339, 0.0549], ["Ga", 0.9993, 0.3328, 0.0547], ["N", 0.0, 0.5, 0.0682], ["N", 0.1667, 0.8333, 0.0682], ["N", 0.0, 0.0, 0.0682], ["N", 0.1667, 0.3333, 0.0682], ["N", 0.3333, 0.6667, 0.0682], ["N", 0.3333, 0.1667, 0.0682], ["N", 0.5, 0.5, 0.0682], ["N", 0.6667, 0.8333, 0.0682], ["N", 0.5, 0.0, 0.0682], ["N", 0.6667, 0.3333, 0.0682], ["N", 0.8333, 0.6667, 0.0682], ["N", 0.8333, 0.1667, 0.0682], ["Ga", 0.0, 0.5, 0.1095], ["Ga", 0.1667, 0.8333, 0.1095], ["Ga", 0.0, 0.0, 0.1095], ["Ga", 0.1667, 0.3333, 0.1095], ["Ga", 0.3333, 0.6667, 0.1095], ["Ga", 0.3333, 0.1667, 0.1095], ["Ga", 0.5, 0.5, 0.1095], ["Ga", 0.6667, 0.8333, 0.1095], ["Ga", 0.5, 0.0, 0.1095], ["Ga", 0.6667, 0.3333, 0.1095], ["Ga", 0.8333, 0.6667, 0.1095], ["Ga", 0.8333, 0.1667, 0.1095], ["N", 0.1667, 0.6667, 0.123], ["N", 0.3333, 1.0, 0.123], ["N", 0.1667, 0.1667, 0.123], ["N", 0.3333, 0.5, 0.123], ["N", 0.5, 0.8333, 0.123], ["N", 0.5, 0.3333, 0.123], ["N", 0.6667, 0.6667, 0.123], ["N", 0.8333, 1.0, 0.123], ["N", 0.6667, 0.1667, 0.123], ["N", 0.8333, 0.5, 0.123], ["N", 0.0, 0.8333, 0.123], ["N", 1.0, 0.3333, 0.123], ["Ga", 0.1667, 0.6667, 0.1642], ["Ga", 0.3333, 1.0, 0.1642], ["Ga", 0.1667, 0.1667, 0.1642], ["Ga", 0.3333, 0.5, 0.1642], ["Ga", 0.5, 0.8333, 0.1642], ["Ga", 0.5, 0.3333, 0.1642], ["Ga", 0.6667, 0.6667, 0.1642], ["Ga", 0.8333, 1.0, 0.1642], ["Ga", 0.6667, 0.1667, 0.1642], ["Ga", 0.8333, 0.5, 0.1642], ["Ga", 0.0, 0.8333, 0.1642], ["Ga", 1.0, 0.3333, 0.1642], ["N", 0.0, 0.5, 0.1777], ["N", 0.1667, 0.8333, 0.1777], ["N", 0.0, 0.0, 0.1777], ["N", 0.1667, 0.3333, 0.1777], ["N", 0.3333, 0.6667, 0.1777], ["N", 0.3333, 0.1667, 0.1777], ["N", 0.5, 0.5, 0.1777], ["N", 0.6667, 0.8333, 0.1777], ["N", 0.5, 0.0, 0.1777], ["N", 0.6667, 0.3333, 0.1777], ["N", 0.8333, 0.6667, 0.1777], ["N", 0.8333, 0.1667, 0.1777], ["Ga", 0.0, 0.5, 0.219], ["Ga", 0.1667, 0.8333, 0.219], ["Ga", 0.0, 0.0, 0.219], ["Ga", 0.1667, 0.3333, 0.219], ["Ga", 0.3333, 0.6667, 0.219], ["Ga", 0.3333, 0.1667, 0.219], ["Ga", 0.5, 0.5, 0.219], ["Ga", 0.6667, 0.8333, 0.219], ["Ga", 0.5, 0.0, 0.219], ["Ga", 0.6667, 0.3333, 0.219], ["Ga", 0.8333, 0.6667, 0.219], ["Ga", 0.8333, 0.1667, 0.219], ["N", 0.1667, 0.6667, 0.2324], ["N", 0.3333, 1.0, 0.2324], ["N", 0.1667, 0.1667, 0.2324], ["N", 0.3333, 0.5, 0.2324], ["N", 0.5, 0.8333, 0.2324], ["N", 0.5, 0.3333, 0.2324], ["N", 0.6667, 0.6667, 0.2324], ["N", 0.8333, 1.0, 0.2324], ["N", 0.6667, 0.1667, 0.2324], ["N", 0.8333, 0.5, 0.2324], ["N", 0.0, 0.8333, 0.2324], ["N", 1.0, 0.3333, 0.2324], ["H", 0.3333, 1.0, 0.2539], ["H", 0.1667, 0.1667, 0.2539], ["H", 0.3333, 0.5, 0.2539], ["H", 0.5, 0.8333, 0.2539], ["H", 0.6667, 0.6667, 0.2539], ["H", 0.6667, 0.1667, 0.2539], ["H", 0.8333, 0.5, 0.2539], ["H", 0.0, 0.8333, 0.2539], ["H", 1.0, 0.3333, 0.2539], ["Zr", 0.229, 0.9793, 0.7653], ["O", 0.5438, 0.019, 0.63], ["O", 0.7673, 0.4096, 0.8016], ["O", 0.6364, 0.8717, 0.7542], ["O", 0.3147, 0.151, 0.8627], ["Zr", 0.042, 0.3228, 0.7168], ["Zr", 0.8472, 0.0275, 0.8608], ["O", 0.5111, 0.0022, 0.9624], ["O", 0.8633, 0.5154, 0.9101], ["O", 0.4182, 0.5968, 0.7799], ["N", 0.3439, 0.666, 0.8629], ["O", 0.815, 0.1772, 0.8452], ["Zr", 0.1496, 0.005, 0.8836], ["O", 0.163, 0.8336, 0.8628], ["O", 0.4876, 0.6814, 0.6767], ["Zr", 0.1735, 0.4767, 0.8818], ["Zr", 0.3299, 0.4922, 0.6551], ["O", 0.6429, 0.8315, 0.6303], ["O", 0.989, 0.8099, 0.9087], ["O", 0.8439, 0.1674, 0.6299], ["O", 0.6454, 0.6726, 0.9102], ["O", 0.5203, 0.8861, 0.804], ["Zr", 0.8152, 0.8112, 0.9321], ["Zr", 0.7548, 0.0337, 0.7138], ["N", 0.4276, 0.341, 0.8124], ["Zr", 0.491, 0.298, 0.6516], ["O", 0.5936, 0.9757, 0.685], ["Zr", 0.5136, 0.9672, 0.7649], ["O", 0.9738, 0.986, 0.9596], ["N", 0.2709, 0.057, 0.7204], ["O", 0.9941, 0.9932, 0.6328], ["Zr", 0.3469, 0.0124, 0.947], ["Zr", 0.0274, 0.1187, 0.7728], ["Zr", 0.6914, 0.1747, 0.657], ["O", 0.3523, 0.4913, 0.9115], ["Zr", 0.9884, 0.6409, 0.8757], ["O", 0.3277, 0.9907, 0.9064], ["Zr", 0.2267, 0.224, 0.8326], ["N", 0.963, 0.4921, 0.9614], ["N", 0.5482, 0.208, 0.6841], ["Ba", 0.5919, 0.3959, 0.8977], ["N", 0.3214, 0.1351, 0.634], ["Ba", 0.9701, 0.8159, 0.8129], ["N", 0.5018, 0.8304, 0.9087], ["N", 0.0269, 0.9478, 0.755], ["Ba", 0.2378, 0.6316, 0.8096], ["N", 0.3706, 0.1942, 0.96], ["O", 0.6935, 0.6585, 0.8013], ["Ba", 0.3984, 0.6503, 0.7253], ["Ba", 0.746, 0.7289, 0.6613], ["Ba", 0.4569, 0.0844, 0.8308], ["N", 0.1932, 0.2938, 0.7439], ["Zr", 0.5386, 0.6942, 0.8735], ["O", 0.3593, 0.8629, 0.7392], ["Zr", 0.3171, 0.8038, 0.8887], ["O", 0.157, 0.3033, 0.9625], ["O", 0.4434, 0.0926, 0.7784], ["N", 0.1536, 0.6539, 0.9081], ["O", 0.1032, 0.7764, 0.6262], ["N", 0.8321, 0.9998, 0.907], ["Ba", 0.7163, 0.3615, 0.7448], ["O", 0.0202, 0.3246, 0.911], ["Zr", 0.658, 0.8195, 0.7942], ["Zr", 0.3547, 0.3958, 0.7767], ["Zr", 0.0324, 0.9601, 0.7106], ["O", 0.1085, 0.1555, 0.6907], ["Zr", 0.9916, 0.143, 0.9337], ["O", 0.4768, 0.4978, 0.9613], ["Zr", 0.0041, 0.1644, 0.6532], ["O", 0.9046, 0.1502, 0.7444], ["O", 0.5536, 0.5346, 0.8584], ["N", 0.0248, 0.4954, 0.8561], ["Zr", 0.8694, 0.3446, 0.9303], ["O", 0.6457, 0.3215, 0.8525], ["N", 0.3137, 0.8724, 0.672], ["O", 0.4958, 0.4841, 0.6315], ["O", 0.2012, 0.4667, 0.6902], ["O", 0.852, 0.9809, 0.7993], ["N", 0.8418, 0.1685, 0.957], ["O", 0.1945, 0.345, 0.8589], ["O", 0.3317, 0.6663, 0.9638], ["Zr", 0.6289, 0.4799, 0.8241], ["N", 0.663, 0.8333, 0.9576], ["Zr", 0.4693, 0.8251, 0.6517], ["O", 0.4113, 0.3848, 0.6814], ["Zr", 0.6595, 0.0085, 0.9311], ["O", 0.4711, 0.3757, 0.7448], ["N", 0.1573, 0.3273, 0.6335], ["Zr", 0.0229, 0.6708, 0.9398], ["O", 0.683, 0.8438, 0.8484], ["O", 0.6737, 0.1949, 0.9174], ["N", 0.3131, 0.6469, 0.6325], ["O", 0.626, 0.1034, 0.7349], ["N", 0.0296, 0.0321, 0.8545], ["Ba", 0.0724, 0.6034, 0.6709], ["Zr", 0.3138, 0.3293, 0.9397], ["O", 0.1757, 0.1587, 0.9149], ["Zr", 0.3201, 0.2622, 0.7152], ["N", 0.6844, 0.3331, 0.6339], ["Zr", 0.1795, 0.9347, 0.6528], ["O", 0.8356, 0.5918, 0.8484], ["O", 0.986, 0.4534, 0.7281], ["N", 0.0248, 0.8242, 0.6825], ["O", 0.1841, 0.0791, 0.7983], ["N", 0.8729, 0.2023, 0.6866], ["O", 0.1725, 0.8433, 0.9631], ["Zr", 0.4256, 0.0139, 0.7024], ["O", 0.8527, 0.688, 0.9601], ["Zr", 0.831, 0.3643, 0.8374], ["Zr", 0.4728, 0.6724, 0.9389], ["O", 0.1539, 0.3005, 0.7997], ["O", 0.8243, 0.9062, 0.7026], ["O", 0.1859, 0.8181, 0.7892]]}, "structure_after_r2scan": {"lattice_angstrom": [[9.567, 5.524, 0.0], [-9.567, 5.524, 0.0], [0.0, 0.0, 47.446]], "sites_fractional": [["Ga", 0.0024, 0.4983, 0.5843], ["Ga", 0.1642, 0.8271, 0.5899], ["Ga", 0.9993, 0.0016, 0.5929], ["Ga", 0.1691, 0.332, 0.5938], ["Ga", 0.3319, 0.6625, 0.5932], ["Ga", 0.329, 0.1599, 0.5943], ["Ga", 0.498, 0.495, 0.592], ["Ga", 0.6637, 0.8365, 0.5925], ["Ga", 0.5046, 0.0035, 0.5917], ["Ga", 0.6684, 0.3306, 0.5944], ["Ga", 0.8356, 0.6689, 0.5835], ["Ga", 0.8318, 0.1643, 0.5911], ["N", 0.1678, 0.664, 0.5764], ["N", 0.3327, 0.9954, 0.5783], ["N", 0.1662, 0.1649, 0.5784], ["N", 0.3338, 0.4977, 0.578], ["N", 0.4968, 0.8321, 0.5778], ["N", 0.5004, 0.329, 0.5789], ["N", 0.6659, 0.6663, 0.5786], ["N", 0.8327, 0.9982, 0.5779], ["N", 0.6694, 0.1691, 0.5773], ["N", 0.8341, 0.4996, 0.5776], ["N", 0.0007, 0.837, 0.5768], ["N", 0.001, 0.3311, 0.5776], ["Ga", 0.1693, 0.668, 0.5357], ["Ga", 0.3346, 0.001, 0.5373], ["Ga", 0.1675, 0.1669, 0.5377], ["Ga", 0.3328, 0.4994, 0.5374], ["Ga", 0.4991, 0.8334, 0.5373], ["Ga", 0.4992, 0.3318, 0.5379], ["Ga", 0.6636, 0.6667, 0.5365], ["Ga", 0.8334, 0.9994, 0.5371], ["Ga", 0.6667, 0.1667, 0.5369], ["Ga", 0.8314, 0.4975, 0.5354], ["Ga", 0.0021, 0.8368, 0.5357], ["Ga", 0.0007, 0.3307, 0.5362], ["N", 0.0, 0.5, 0.5231], ["N", 0.1667, 0.8333, 0.5231], ["N", 0.0, 0.0, 0.5231], ["N", 0.1667, 0.3333, 0.5231], ["N", 0.3333, 0.6667, 0.5231], ["N", 0.3333, 0.1667, 0.5231], ["N", 0.5, 0.5, 0.5231], ["N", 0.6667, 0.8333, 0.5231], ["N", 0.5, 0.0, 0.5231], ["N", 0.6667, 0.3333, 0.5231], ["N", 0.8333, 0.6667, 0.5231], ["N", 0.8333, 0.1667, 0.5231], ["Ga", 0.0, 0.5, 0.4819], ["Ga", 0.1667, 0.8333, 0.4819], ["Ga", 0.0, 0.0, 0.4819], ["Ga", 0.1667, 0.3333, 0.4819], ["Ga", 0.3333, 0.6667, 0.4819], ["Ga", 0.3333, 0.1667, 0.4819], ["Ga", 0.5, 0.5, 0.4819], ["Ga", 0.6667, 0.8333, 0.4819], ["Ga", 0.5, 0.0, 0.4819], ["Ga", 0.6667, 0.3333, 0.4819], ["Ga", 0.8333, 0.6667, 0.4819], ["Ga", 0.8333, 0.1667, 0.4819], ["N", 0.1667, 0.6667, 0.4684], ["N", 0.3333, 1.0, 0.4684], ["N", 0.1667, 0.1667, 0.4684], ["N", 0.3333, 0.5, 0.4684], ["N", 0.5, 0.8333, 0.4684], ["N", 0.5, 0.3333, 0.4684], ["N", 0.6667, 0.6667, 0.4684], ["N", 0.8333, 1.0, 0.4684], ["N", 0.6667, 0.1667, 0.4684], ["N", 0.8333, 0.5, 0.4684], ["N", 0.0, 0.8333, 0.4684], ["N", 1.0, 0.3333, 0.4684], ["Ga", 0.1667, 0.6667, 0.4271], ["Ga", 0.3333, 1.0, 0.4271], ["Ga", 0.1667, 0.1667, 0.4271], ["Ga", 0.3333, 0.5, 0.4271], ["Ga", 0.5, 0.8333, 0.4271], ["Ga", 0.5, 0.3333, 0.4271], ["Ga", 0.6667, 0.6667, 0.4271], ["Ga", 0.8333, 1.0, 0.4271], ["Ga", 0.6667, 0.1667, 0.4271], ["Ga", 0.8333, 0.5, 0.4271], ["Ga", 0.0, 0.8333, 0.4271], ["Ga", 1.0, 0.3333, 0.4271], ["N", 0.0, 0.5, 0.4136], ["N", 0.1667, 0.8333, 0.4136], ["N", 0.0, 0.0, 0.4136], ["N", 0.1667, 0.3333, 0.4136], ["N", 0.3333, 0.6667, 0.4136], ["N", 0.3333, 0.1667, 0.4136], ["N", 0.5, 0.5, 0.4136], ["N", 0.6667, 0.8333, 0.4136], ["N", 0.5, 0.0, 0.4136], ["N", 0.6667, 0.3333, 0.4136], ["N", 0.8333, 0.6667, 0.4136], ["N", 0.8333, 0.1667, 0.4136], ["Ga", 0.0, 0.5, 0.3724], ["Ga", 0.1667, 0.8333, 0.3724], ["Ga", 0.0, 0.0, 0.3724], ["Ga", 0.1667, 0.3333, 0.3724], ["Ga", 0.3333, 0.6667, 0.3724], ["Ga", 0.3333, 0.1667, 0.3724], ["Ga", 0.5, 0.5, 0.3724], ["Ga", 0.6667, 0.8333, 0.3724], ["Ga", 0.5, 0.0, 0.3724], ["Ga", 0.6667, 0.3333, 0.3724], ["Ga", 0.8333, 0.6667, 0.3724], ["Ga", 0.8333, 0.1667, 0.3724], ["N", 0.1667, 0.6667, 0.3589], ["N", 0.3333, 1.0, 0.3589], ["N", 0.1667, 0.1667, 0.3589], ["N", 0.3333, 0.5, 0.3589], ["N", 0.5, 0.8333, 0.3589], ["N", 0.5, 0.3333, 0.3589], ["N", 0.6667, 0.6667, 0.3589], ["N", 0.8333, 1.0, 0.3589], ["N", 0.6667, 0.1667, 0.3589], ["N", 0.8333, 0.5, 0.3589], ["N", 0.0, 0.8333, 0.3589], ["N", 1.0, 0.3333, 0.3589], ["H", 0.3333, 1.0, 0.3374], ["H", 0.1667, 0.1667, 0.3374], ["H", 0.3333, 0.5, 0.3374], ["H", 0.5, 0.8333, 0.3374], ["H", 0.6667, 0.6667, 0.3374], ["H", 0.6667, 0.1667, 0.3374], ["H", 0.8333, 0.5, 0.3374], ["H", 0.0, 0.8333, 0.3374], ["H", 1.0, 0.3333, 0.3374], ["Ga", 0.9982, 0.4986, 0.9993], ["Ga", 0.1659, 0.8336, 0.0025], ["Ga", 0.9971, 0.9984, 0.9986], ["Ga", 0.1648, 0.3325, 0.0015], ["Ga", 0.331, 0.667, 0.0013], ["Ga", 0.3377, 0.1739, 0.9993], ["Ga", 0.4998, 0.5043, 1.0], ["Ga", 0.6678, 0.8368, 0.9972], ["Ga", 0.5047, 0.9991, 0.0016], ["Ga", 0.668, 0.3357, 0.0069], ["Ga", 0.833, 0.6693, 0.9992], ["Ga", 0.8381, 0.1687, 0.9966], ["N", 0.1635, 0.6658, 0.0143], ["N", 0.3369, 0.0037, 0.0131], ["N", 0.1665, 0.1641, 0.0132], ["N", 0.3317, 0.4989, 0.0142], ["N", 0.5017, 0.8333, 0.0141], ["N", 0.502, 0.3388, 0.0143], ["N", 0.6673, 0.6695, 0.0127], ["N", 0.8331, 0.0021, 0.0128], ["N", 0.6711, 0.1691, 0.0132], ["N", 0.833, 0.5042, 0.0143], ["N", 0.999, 0.8346, 0.0137], ["N", 0.999, 0.3335, 0.0135], ["Ga", 0.1663, 0.666, 0.055], ["Ga", 0.334, 0.0009, 0.0546], ["Ga", 0.1658, 0.1654, 0.0543], ["Ga", 0.3329, 0.4997, 0.0549], ["Ga", 0.501, 0.8328, 0.0547], ["Ga", 0.4987, 0.3343, 0.0555], ["Ga", 0.667, 0.6678, 0.0539], ["Ga", 0.833, 0.0001, 0.0537], ["Ga", 0.6682, 0.1656, 0.0551], ["Ga", 0.8352, 0.5028, 0.0554], ["Ga", 0.9993, 0.834, 0.0546], ["Ga", 0.9993, 0.3329, 0.0543], ["N", 0.0, 0.5, 0.0682], ["N", 0.1667, 0.8333, 0.0682], ["N", 0.0, 0.0, 0.0682], ["N", 0.1667, 0.3333, 0.0682], ["N", 0.3333, 0.6667, 0.0682], ["N", 0.3333, 0.1667, 0.0682], ["N", 0.5, 0.5, 0.0682], ["N", 0.6667, 0.8333, 0.0682], ["N", 0.5, 0.0, 0.0682], ["N", 0.6667, 0.3333, 0.0682], ["N", 0.8333, 0.6667, 0.0682], ["N", 0.8333, 0.1667, 0.0682], ["Ga", 0.0, 0.5, 0.1095], ["Ga", 0.1667, 0.8333, 0.1095], ["Ga", 0.0, 0.0, 0.1095], ["Ga", 0.1667, 0.3333, 0.1095], ["Ga", 0.3333, 0.6667, 0.1095], ["Ga", 0.3333, 0.1667, 0.1095], ["Ga", 0.5, 0.5, 0.1095], ["Ga", 0.6667, 0.8333, 0.1095], ["Ga", 0.5, 0.0, 0.1095], ["Ga", 0.6667, 0.3333, 0.1095], ["Ga", 0.8333, 0.6667, 0.1095], ["Ga", 0.8333, 0.1667, 0.1095], ["N", 0.1667, 0.6667, 0.123], ["N", 0.3333, 1.0, 0.123], ["N", 0.1667, 0.1667, 0.123], ["N", 0.3333, 0.5, 0.123], ["N", 0.5, 0.8333, 0.123], ["N", 0.5, 0.3333, 0.123], ["N", 0.6667, 0.6667, 0.123], ["N", 0.8333, 1.0, 0.123], ["N", 0.6667, 0.1667, 0.123], ["N", 0.8333, 0.5, 0.123], ["N", 0.0, 0.8333, 0.123], ["N", 1.0, 0.3333, 0.123], ["Ga", 0.1667, 0.6667, 0.1642], ["Ga", 0.3333, 1.0, 0.1642], ["Ga", 0.1667, 0.1667, 0.1642], ["Ga", 0.3333, 0.5, 0.1642], ["Ga", 0.5, 0.8333, 0.1642], ["Ga", 0.5, 0.3333, 0.1642], ["Ga", 0.6667, 0.6667, 0.1642], ["Ga", 0.8333, 1.0, 0.1642], ["Ga", 0.6667, 0.1667, 0.1642], ["Ga", 0.8333, 0.5, 0.1642], ["Ga", 0.0, 0.8333, 0.1642], ["Ga", 1.0, 0.3333, 0.1642], ["N", 0.0, 0.5, 0.1777], ["N", 0.1667, 0.8333, 0.1777], ["N", 0.0, 0.0, 0.1777], ["N", 0.1667, 0.3333, 0.1777], ["N", 0.3333, 0.6667, 0.1777], ["N", 0.3333, 0.1667, 0.1777], ["N", 0.5, 0.5, 0.1777], ["N", 0.6667, 0.8333, 0.1777], ["N", 0.5, 0.0, 0.1777], ["N", 0.6667, 0.3333, 0.1777], ["N", 0.8333, 0.6667, 0.1777], ["N", 0.8333, 0.1667, 0.1777], ["Ga", 0.0, 0.5, 0.219], ["Ga", 0.1667, 0.8333, 0.219], ["Ga", 0.0, 0.0, 0.219], ["Ga", 0.1667, 0.3333, 0.219], ["Ga", 0.3333, 0.6667, 0.219], ["Ga", 0.3333, 0.1667, 0.219], ["Ga", 0.5, 0.5, 0.219], ["Ga", 0.6667, 0.8333, 0.219], ["Ga", 0.5, 0.0, 0.219], ["Ga", 0.6667, 0.3333, 0.219], ["Ga", 0.8333, 0.6667, 0.219], ["Ga", 0.8333, 0.1667, 0.219], ["N", 0.1667, 0.6667, 0.2324], ["N", 0.3333, 1.0, 0.2324], ["N", 0.1667, 0.1667, 0.2324], ["N", 0.3333, 0.5, 0.2324], ["N", 0.5, 0.8333, 0.2324], ["N", 0.5, 0.3333, 0.2324], ["N", 0.6667, 0.6667, 0.2324], ["N", 0.8333, 1.0, 0.2324], ["N", 0.6667, 0.1667, 0.2324], ["N", 0.8333, 0.5, 0.2324], ["N", 0.0, 0.8333, 0.2324], ["N", 1.0, 0.3333, 0.2324], ["H", 0.3333, 1.0, 0.2539], ["H", 0.1667, 0.1667, 0.2539], ["H", 0.3333, 0.5, 0.2539], ["H", 0.5, 0.8333, 0.2539], ["H", 0.6667, 0.6667, 0.2539], ["H", 0.6667, 0.1667, 0.2539], ["H", 0.8333, 0.5, 0.2539], ["H", 0.0, 0.8333, 0.2539], ["H", 1.0, 0.3333, 0.2539], ["Zr", 0.2282, 0.9743, 0.7648], ["O", 0.5454, 0.0204, 0.6298], ["O", 0.7671, 0.4072, 0.8013], ["O", 0.6336, 0.8727, 0.7522], ["O", 0.3133, 0.1489, 0.8619], ["Zr", 0.0426, 0.3246, 0.7165], ["Zr", 0.8461, 0.0277, 0.8613], ["O", 0.5104, 0.0039, 0.9622], ["O", 0.8619, 0.5155, 0.91], ["O", 0.4196, 0.6019, 0.7787], ["N", 0.3439, 0.6676, 0.8628], ["O", 0.8086, 0.1735, 0.8449], ["Zr", 0.1489, 0.0066, 0.8831], ["O", 0.1612, 0.8326, 0.8627], ["O", 0.4866, 0.6832, 0.677], ["Zr", 0.1722, 0.4748, 0.8812], ["Zr", 0.3317, 0.4953, 0.6552], ["O", 0.6443, 0.8317, 0.6302], ["O", 0.9867, 0.8091, 0.9088], ["O", 0.8456, 0.1694, 0.6295], ["O", 0.6452, 0.6728, 0.9102], ["O", 0.5223, 0.887, 0.8033], ["Zr", 0.8145, 0.8099, 0.932], ["Zr", 0.7557, 0.0355, 0.7143], ["N", 0.4278, 0.3427, 0.8115], ["Zr", 0.4936, 0.301, 0.6515], ["O", 0.5985, 0.982, 0.6847], ["Zr", 0.5185, 0.9759, 0.7651], ["O", 0.9747, 0.9862, 0.9596], ["N", 0.2747, 0.062, 0.7194], ["O", 0.993, 0.9974, 0.632], ["Zr", 0.3459, 0.0127, 0.9466], ["Zr", 0.0288, 0.1165, 0.7728], ["Zr", 0.6957, 0.1777, 0.6573], ["O", 0.3544, 0.4916, 0.9112], ["Zr", 0.9862, 0.6404, 0.8754], ["O", 0.3305, 0.9934, 0.906], ["Zr", 0.2292, 0.225, 0.8314], ["N", 0.9608, 0.4923, 0.9612], ["N", 0.5514, 0.212, 0.6833], ["Ba", 0.5905, 0.3949, 0.8975], ["N", 0.3245, 0.1362, 0.6335], ["Ba", 0.9666, 0.8159, 0.8125], ["N", 0.5013, 0.8306, 0.9088], ["N", 0.0303, 0.9486, 0.7538], ["Ba", 0.2368, 0.6322, 0.8094], ["N", 0.3711, 0.1954, 0.9597], ["O", 0.691, 0.6543, 0.8002], ["Ba", 0.3895, 0.6552, 0.7255], ["Ba", 0.7452, 0.7284, 0.6621], ["Ba", 0.4591, 0.0781, 0.8322], ["N", 0.1969, 0.3001, 0.743], ["Zr", 0.5395, 0.6947, 0.8735], ["O", 0.3598, 0.8727, 0.7401], ["Zr", 0.3151, 0.8027, 0.8887], ["O", 0.1573, 0.3053, 0.9625], ["O", 0.4404, 0.0909, 0.7798], ["N", 0.1515, 0.6531, 0.9081], ["O", 0.1076, 0.7812, 0.6263], ["N", 0.8309, 0.9985, 0.9074], ["Ba", 0.7213, 0.3723, 0.7457], ["O", 0.0193, 0.3219, 0.9104], ["Zr", 0.6529, 0.8139, 0.7921], ["Zr", 0.3573, 0.3997, 0.7758], ["Zr", 0.0338, 0.9646, 0.7101], ["O", 0.1125, 0.1601, 0.6899], ["Zr", 0.9909, 0.1421, 0.9336], ["O", 0.4765, 0.4984, 0.9612], ["Zr", 0.0058, 0.1669, 0.6531], ["O", 0.9085, 0.1527, 0.7439], ["O", 0.5537, 0.536, 0.8581], ["N", 0.0236, 0.4948, 0.8561], ["Zr", 0.8705, 0.3447, 0.9298], ["O", 0.6428, 0.3211, 0.8522], ["N", 0.3186, 0.8753, 0.6725], ["O", 0.4966, 0.4865, 0.6308], ["O", 0.2013, 0.4671, 0.6895], ["O", 0.848, 0.9749, 0.7967], ["N", 0.8421, 0.1705, 0.9567], ["O", 0.197, 0.3492, 0.8574], ["O", 0.3298, 0.6657, 0.9635], ["Zr", 0.6271, 0.4785, 0.824], ["N", 0.6611, 0.8334, 0.9574], ["Zr", 0.4718, 0.8283, 0.6522], ["O", 0.4156, 0.3895, 0.6807], ["Zr", 0.6577, 0.0078, 0.9308], ["O", 0.4749, 0.3819, 0.744], ["N", 0.1594, 0.3301, 0.6331], ["Zr", 0.0226, 0.6711, 0.9394], ["O", 0.6849, 0.8439, 0.8487], ["O", 0.676, 0.1946, 0.9167], ["N", 0.3167, 0.6517, 0.6322], ["O", 0.6286, 0.112, 0.7347], ["N", 0.0279, 0.0316, 0.8542], ["Ba", 0.0726, 0.6073, 0.6727], ["Zr", 0.3131, 0.3304, 0.9395], ["O", 0.1758, 0.1603, 0.9147], ["Zr", 0.3224, 0.2672, 0.7148], ["N", 0.6874, 0.3378, 0.6336], ["Zr", 0.1865, 0.9369, 0.6536], ["O", 0.8348, 0.5893, 0.8481], ["O", 0.9886, 0.459, 0.7265], ["N", 0.0253, 0.8271, 0.6822], ["O", 0.1806, 0.0771, 0.7977], ["N", 0.8747, 0.2054, 0.6861], ["O", 0.1724, 0.8436, 0.9629], ["Zr", 0.4303, 0.0215, 0.7031], ["O", 0.8506, 0.6877, 0.9602], ["Zr", 0.8291, 0.3629, 0.8373], ["Zr", 0.4719, 0.6725, 0.9386], ["O", 0.1559, 0.3003, 0.7987], ["O", 0.8274, 0.9126, 0.7013], ["O", 0.1749, 0.8096, 0.7883]]}, "definitions": "The barrier for holes is the channel's valence edge less the insulator's, and that for electrons is the insulator's conduction edge less the channel's. By our own rule, the glass's valence edge passes over one filled level for every 20 anions, which in oxides usually puts it 0.2 to 0.7 eV under the highest, and with nitrogen can put it further. Its conduction edge passes over up to as many empty levels that are spread over fewer than ten atoms.", "run_times": ["r²SCAN and HSE06 on the channel's crystal (4 atoms): 11 s on 16 vCPUs (Intel Xeon).", "melt, quench and vibrations of the glass with PET-MAD, 6 runs (100 atoms): 878 to 2,036 s each on 4 vCPUs (AMD EPYC, Intel Xeon).", "r²SCAN relaxation of the glass in the DFT code, 6 runs (100 atoms): 251 to 513 s each on 16 vCPUs (AMD EPYC, Intel Xeon).", "levels of the glass in the DFT code, once with HSE06 and twice with dielectric-dependent PBE0, 6 runs (100 atoms): 338 to 525 s each on 16 vCPUs (AMD EPYC, Intel Xeon).", "melt and quench of the insulator on the channel with PET-MAD, 10 runs (281 atoms): 863 to 5,090 s each on 16 vCPUs (AMD EPYC, Intel Xeon).", "r²SCAN relaxation of the stack in the DFT code, 10 runs (371 atoms): 368 to 1,240 s each on 16 vCPUs (AMD EPYC, Intel Xeon)."]}